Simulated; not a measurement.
{"formula": "Ti4IrZn3", "space_group": "P4/mmm", "property": "magnetic ground state among collinear orders", "method": {"name": "r²SCAN", "program": "dft", "known_error": "On metals with no moment on V to Ni or in an f shell in our tests, it told rightly whether a magnet has a net moment or is an antiferromagnet in 4 of 7, gave moments to 7 of 18 that have no magnetic order, and made weak magnets' moments several times too large. Its competing phases and elements may have used any of our builds. Put on one zero, their energies agreed within 0.13 meV per atom in nine of ten, but about one magnetic run in fifty ended in another state."}, "notes": ["The moments are spins alone, and a site's is that within a sphere whose radius is about 0.4 of its atom's shortest bond.", "The values with spin–orbit coupling rest on a further run, with no atom moved and the spins started along c. All the others leave it out."], "caution": "Some of these results are doubtful; see the notes after them.", "structure": {"cell": {"a": 4.381, "c": 6.313}, "sites": [["Ti", "4i", 0, 0.5, 0.2474], ["Ir", "1a", 0, 0, 0], ["Zn", "1b", 0, 0, 0.5], ["Zn", "1c", 0.5, 0.5, 0], ["Zn", "1d", 0.5, 0.5, 0.5]], "relaxed_in": "r²SCAN", "starting_structure": "a calculated one from the Alexandria database"}, "values": {"magnetic_order": "antiferromagnetic", "kind_of_order_is_decided_in_this_method": false, "net_moment_μB_per_formula_unit": 0.0, "site_moments_μB": {"Ti": [0.27, -0.27]}, "with_spin_orbit": {"sizes_of_spin_moments_μB": {"Ti": 0.24}}, "without_it_on_the_same_k_points": {"sizes_of_spin_moments_μB": {"Ti": 0.25}}, "list_of_orders": [{"order": "the ground state's order (spins opposed in all of the Ti–Ti pairs at 3.09 Å, none at 3.11 Å and none at 3.15 Å)", "energy_meV_per_magnetic_atom": -2.5}, {"order": "spins opposed in all of the Ti–Ti pairs at 3.09 Å, none at 3.11 Å and all at 3.15 Å", "energy_meV_per_magnetic_atom": -1.8}, {"order": "spins opposed in none of the Ti–Ti pairs at 3.09 Å, half at 3.11 Å and none at 3.15 Å", "energy_meV_per_magnetic_atom": -0.8}, {"order": "no moments", "energy_meV_per_magnetic_atom": 0}]}, "ground_state": {"method": "r²SCAN", "program": "dft", "energy_above_hull_meV_per_atom": 60}, "notes_on_the_results": {"notes": ["By their coarse meshes of k-points, the list's energies can be several meV off.", "The magnetic order is undecided, since the lowest states are too close to rank with confidence. The values are for one of them. Spins are parallel out to 3.10 Å, and opposed in all of the Ti–Ti pairs at 3.12 Å and in none at 3.19 Å. The spins form (001) layers 3.2 Å apart, two up and two down. Only some starts reach its moments, and DFT often gives such a metal moments that the real one lacks, so this one's may not be real.", "This is the lowest state found from 15 collinear starts. The list's distances and energies, per Ti, are from rougher runs with fewer k-points, on the structure relaxed from parallel spins. With the two compared states relaxed and with the full k-points, this state lies 3.4 meV per Ti below the state without moments."]}}